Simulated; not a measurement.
{"formula": "Ag2Te3", "space_group": "Immm", "property": "orbital make-up of the electronic states", "method": {"name": "r²SCAN+rVV10, with Löwdin's projections of the states", "program": "our DFT code", "known_error": "In our tests on 61 crystals, our DFT code and VASP agreed within 0.05 eV on a centre and 1 point on a share nine times in ten, but another choice of orbitals often changes a share by 10 to 60% of itself, and typically moves a centre by 0.1 eV, or by 0.3 for an early metal's d and 0.7 for a metal's p."}, "notes": ["Our DFT code projects the states on free atoms' orbitals, made orthogonal by Löwdin's method, and our own script averages over energy, so counts and shares are approximate.", "A shell's centre is the mean energy of the middle 80% of its filled states, over all its element's atoms, and its marks are the means around their 10% and 90% points. Its count includes its share of the bonds, so a formally empty shell has one too.", "Energies are from the Fermi level, and states are counted down to −12 eV, or −17 for Te 5s and Te 5p. A shell may have gaps between its marks, so its centre is a mean and needn't be a level. Weight in a distant band can pull a mark far out, and the centre too.", "Densities of states are of both spins, and are converged to about 5%, except beside narrow peaks and in dips. Those at the Fermi level are averaged over about 0.1 eV, so beside a steep edge they take in its tail.", "The rest of the states lies in shells that aren't named, such as most elements' outer s, or in no orbital, as between the atoms. Most metals' empty p shells aren't projected on, so their neighbours' counts and shares take in part of that weight.", "These states are calculated without spin–orbit coupling, which would split Te 5p."], "values": {"filled_shells": {"Ag 4d": {"electrons_per_atom": 9.9, "centre_eV": -4.42, "lower_mark_eV": -5.3, "upper_mark_eV": -3.1}, "Te 5s": {"electrons_per_atom": 1.9, "centre_eV": -11.45, "lower_mark_eV": -13.0, "upper_mark_eV": -6.7}, "Te 5p": {"electrons_per_atom": 4.3, "centre_eV": -3.06, "lower_mark_eV": -5.9, "upper_mark_eV": -0.7}}, "states_at_the_fermi_level_per_eV_per_atom": 0.25, "mean_states_per_eV_per_atom_in_ranges_from_the_fermi_level": {"−1.5 to 0 eV": 0.57, "−0.3 to 0 eV": 0.28, "0 to 0.3 eV": 0.26, "0 to 1.5 eV": 0.27}, "shares_at_the_fermi_level_percent": {"Te 5p": 82, "Ag 4d": 6, "Te 5s": 6, "the rest": 6}, "states_at_the_fermi_level_per_eV_per_atom_of_its_element": {"Ag 4d": 0.037, "Te 5s": 0.025, "Te 5p": 0.35}}, "structure": {"cell": {"a": 3.206, "b": 8.689, "c": 10.132}, "sites": [["Ag", "4g", 0, 0.2742, 0], ["Te", "2b", 0, 0.5, 0.5], ["Te", "4j", 0.5, 0, 0.3083]], "relaxed_in": "r²SCAN+rVV10", "starting_structure": "a calculated one from the Alexandria database"}, "ground_state": {"method": "r²SCAN+rVV10", "program": "our DFT code", "energy_above_hull_meV_per_atom": 97, "magnetic_order": "none"}, "notes_on_the_results": {"notes": ["Within 1.5 eV of the Fermi level the density of states, per eV and atom and averaged over about 0.1 eV, is highest (0.82) at −1.10 eV. Within 1.5 eV of the Fermi level it is lowest (0.21) at +0.40 eV."]}, "run_times": {"this_property": ["Our DFT code, r²SCAN+rVV10 single point with density of states (5 atoms, 12×12×12 k-mesh, 22×22×22 k-mesh for the density of states): 41 s on 16 vCPUs (AMD EPYC)."]}}